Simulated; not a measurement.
{"formula": "Zn2GeSe4", "space_group": "I-4", "property": "relaxed structure and formation energy", "method": {"name": "r²SCAN", "program": "dft", "known_error": "On compounds other than oxides and halides in our tests, it missed measured formation enthalpies by 0.06 eV per atom and volumes by 1.6% on average. Its competing phases and elements may have used one too. Put on one zero, their energies agreed within 0.13 meV per atom in nine of ten, but about one magnetic run in fifty ended in another state."}, "notes": ["A learned potential took the relaxation's first steps, and DFT finished it. No distortion of lower symmetry was looked for, except any that an order of spins or orbitals brings, so the crystal may be unstable against one.", "The hull is built from a list of measured and predicted phases of these elements, in the same method. Most of those were relaxed by a learned potential and then loosely by DFT, which in a few left the potential's cell as it was.", "A label such as Zn1 counts that element's sites, in the structure's order.", "The formation energy is relative to hcp Zn, diamond Ge and trigonal Se.", "The gap in r²SCAN is typically 20 to 30% too narrow, by our tests."], "values": {"formation_energy_eV_per_atom": -0.606, "energy_above_hull_meV_per_atom": 16, "cohesive_energy_eV_per_atom": 3.03, "band_gap_eV": 1.49, "gap_is_direct": true, "least_direct_gap_eV": 1.49, "density_g_per_cm3": 5.15, "volume_Å3_per_atom": 23.9, "magnetic_order": "none", "dimensions_of_bonding": 3, "is_polar": false, "nearest_neighbours_Å": {"Ge–Se": 2.38, "Zn–Se": 2.46}, "neighbours": {"Zn1": "4 Se at 2.48 Å [ZnSe₄ tetrahedron]", "Zn2": "4 Se at 2.46 Å [ZnSe₄ tetrahedron, angles 107 to 115°]", "Ge": "4 Se at 2.38 Å [GeSe₄ tetrahedron, angles 105 to 112°]", "Se": "1 Ge at 2.38 Å and 2 Zn at 2.46 and 2.48 Å"}, "shortest_distances_of_other_pairs_Å": {"Zn–Ge": 3.88, "Zn–Zn": 3.91}, "lowest_mixture_of_other_formulas": [{"formula": "ZnSe", "space_group": "F-43m", "share_of_atoms": 0.571, "formation_energy_eV_per_atom": -0.851, "structure_is_from": "the Materials Project"}, {"formula": "GeSe2", "space_group": "P2_1/c", "share_of_atoms": 0.429, "formation_energy_eV_per_atom": -0.317, "structure_is_from": "the Materials Project"}], "energy_above_that_mixture_meV_per_atom": 16}, "structure": {"cell": {"a": 5.485, "c": 11.12}, "sites": [["Zn", "2a", 0, 0, 0], ["Zn", "2c", 0, 0.5, 0.25], ["Ge", "2b", 0, 0, 0.5], ["Se", "8g", 0.2257, 0.2586, 0.631]], "relaxed_in": "r²SCAN", "before_relaxation": {"source": "a calculated one from the Alexandria database", "space_group": "I-4", "cell": {"a": 5.542, "c": 11.236}, "sites": [["Zn", "2a", 0, 0, 0], ["Zn", "2c", 0, 0.5, 0.25], ["Ge", "2b", 0, 0, 0.5], ["Se", "8g", 0.224, 0.2608, 0.6319]]}}, "notes_on_the_results": {"notes": ["Through its 4 Se, each Zn shares corners with 4 Zn (Zn–Se–Zn 105°) and 4 Ge. Through its 4 Se, Ge shares corners with 8 Zn.", "Another structure of this formula, one from the Materials Project in space group I-42m, lies 6 meV per atom below the crystal. That structure has a formation energy of −0.613 eV per atom and 24.6 Å³ per atom, and is listed with 7 atoms in its primitive cell. On its own mesh of k-points, that structure's gap is 2.0 eV in r²SCAN.", "The relaxed crystal is itself among the listed phases, one built by analogy with a form of Hg₂GeSe₄.", "No moments survive from a start with parallel spins.", "The band gap is direct, at Γ."]}, "run_times": {"relaxation_and_ground_state": ["r²SCAN single point, 2 runs (7 atoms): 17 s (75 k-points, spin-polarised) and 17 s (245 k-points) on 4 vCPUs (AMD EPYC).", "r²SCAN relaxation (7 atoms, 75 k-points, 4 steps): 14 s on 4 vCPUs (AMD EPYC).", "r²SCAN single point with band energies, 5 runs (7 atoms, 75 k-points): from 9 s (bands at 15 k-points) to 25 s (bands at 80 k-points) on 4 vCPUs (AMD EPYC), summing to 66 s.", "Together these used 7.6 vCPU-minutes."]}}